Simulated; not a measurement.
{"material": "amorphous SiO₂/largely crystalline HfO₂ with an oxide layer of 50% Ag and 50% Sn", "family": "dipole layers between amorphous silica and largely crystalline hafnia", "design": {"dopant": "Ag", "codopant": "Sn", "share": 50}, "added_cations_1e14_per_cm2": {"Ag": 3.63, "Sn": 3.63}, "method": "Learned potentials made this structure. NEP89 quenched the two films, and PET-MAD relaxed them, and then, with every mass set to 25 u, melted the middle of the stack at 5000 K, held it at 3200 K for 4.5 ps, cooled it to 1400 K in 9 ps and then to 100 K, and relaxed it. r²SCAN at 500 eV (PAW, Γ point, dipole correction) then relaxed it for up to 12 steps, towards 0.12 eV/Å. Atoms tagged 0 stayed where the potentials put them, and those tagged 2 moved as one body. The undoped stacks' and crystalline oxides' values were calculated beforehand in the DFT code, with the same PAW files. A threshold shift is the vacuum step of a blank, which is the same stack with a layer of HfO₂, less this stack's.", "check_against_measurements": "This method missed its check: for six elements, differences between mean shifts were 0.32 V off, where 0.25 was allowed and predicting no change gives 0.44. That supports a large change's direction, and not its size. The other quantities are unchecked. No measured shift was compared for Ag. No measured shift was compared for Sn.", "limits": "There is no silicon channel, gate metal or fixed charge, and the layer was put at the interface by hand. The potentials have no explicit long-range electrostatics. PET-MAD's energies favour large dipoles more than r²SCAN's do, so it probably exaggerates differences between layers. The slab's free faces can set its gap. The melt's height is fixed by an assumed volume for each oxide, which the added thickness mostly repeats.", "note": "This is one small glass. Its step scatters from glass to glass by 0.6 to 1.2 V, depending on the layer, so only the mean of many is a prediction. A state's shares are as the DFT code divides it among the atoms, and another division would give other shares.", "zero_of_the_shifts": "The blank only adds HfO₂ to HfO₂, which should shift nothing, yet its vacuum step lies 0.26 ± 0.05 V from that of the stack with no layer, for an unknown cause. So the zero of these shifts is unsure by about that much, and those from the blank were mostly more negative than the measured ones.", "threshold_shift_of_all_cells_V": {"mean": -0.548, "standard_error": 0.089, "cells": 108, "mean_from_the_stack_with_no_layer": -0.274}, "r2SCAN": {"vacuum_step_hafnia_less_silica_eV": -3.735, "slab_gap_eV": 0.926, "highest_filled_state_shares": {"O": 0.64, "Si": 0.04, "Hf": 0.0, "Sn": 0.0, "Ag": 0.31}, "lowest_empty_state_shares": {"O": 0.57, "Si": 0.02, "Hf": 0.06, "Sn": 0.26, "Ag": 0.09}, "threshold_shift_V": 2.967, "largest_force_left_eV_per_angstrom": 0.078, "dopants": {"Ag": {"effective_coordination_number": 2.65, "oxygen_bond_angstrom": 2.278, "share_of_its_oxygens_on_Si": 0.78, "share_of_its_oxygens_on_Hf": 0.33}, "Sn": {"effective_coordination_number": 4.57, "oxygen_bond_angstrom": 2.002, "share_of_its_oxygens_on_Si": 0.47, "share_of_its_oxygens_on_Hf": 0.59}}, "Si_O_Si_bridges": 43, "oxygens_on_one_Si": 11, "O_O_bonds": 0}, "structure_from_the_learned_potentials": {"cell_angstrom": [10.5, 10.5, 29.0], "elements": "O Si Si O O Si Si O O Si O O O O O O Si Si O O O O O Si O O O O O Si O O Si Si Si O O O O O Si O Si O O Si O Si O O O O O O Si Si Si O Si O Si O O O O O Si Si Si O O O O O Hf O O O O O Hf O Hf O Hf O O O O Hf O O O O O Hf O Hf Hf O Hf O O Hf Hf O O O O Hf O O Hf O O Hf Hf O Hf Hf O Hf Hf O O O Hf O O O O Hf O Hf O O Hf Hf O O O O O O Sn O O O O Ag Sn O Ag O O Ag O Ag O O Sn Sn", "tags": "100010010110110111110011000011111010011100101100100110011100101100100111222212212121221211222221122221211212112212211212111111212112211222111111111111111111111111", "positions_angstrom": [[3.874, 1.551, 8.823], [0.858, 0.258, 6.693], [0.683, 7.931, 6.345], [0.767, 7.976, 7.975], [6.13, 4.393, 12.974], [5.648, 7.048, 6.6], [1.409, 3.101, 6.758], [4.051, 6.711, 12.899], [6.904, 7.275, 5.547], [1.519, 0.512, 13.771], [8.042, 7.67, 13.86], [8.52, 2.298, 8.221], [2.224, 1.942, 13.534], [4.717, 2.053, 12.523], [2.857, 6.079, 8.065], [1.561, 10.286, 12.33], [1.21, 6.201, 11.892], [3.177, 2.643, 12.394], [8.462, 9.041, 11.705], [2.014, 8.862, 10.116], [10.346, 3.455, 6.5], [1.143, 9.414, 5.811], [3.266, 4.148, 12.881], [8.518, 9.93, 10.311], [4.306, 6.373, 5.944], [8.108, 4.556, 6.999], [7.948, 8.412, 7.632], [8.141, 2.042, 5.747], [8.6, 1.055, 10.4], [7.948, 2.749, 9.836], [7.952, 6.215, 11.694], [2.233, 5.739, 10.752], [4.642, 7.527, 11.661], [8.178, 8.204, 6.011], [6.186, 2.802, 12.66], [1.36, 10.481, 8.216], [1.685, 6.778, 5.817], [2.506, 2.45, 10.936], [6.991, 9.548, 9.657], [1.449, 7.735, 12.347], [8.206, 0.493, 6.301], [6.148, 6.028, 7.748], [8.933, 5.448, 10.644], [6.993, 0.261, 7.396], [10.34, 6.044, 11.092], [2.222, 8.977, 11.692], [1.627, 2.932, 8.345], [8.802, 3.104, 6.824], [9.899, 9.401, 9.667], [5.395, 8.51, 7.329], [6.852, 3.969, 9.25], [9.01, 3.808, 10.619], [4.472, 6.759, 10.212], [9.749, 0.4, 6.815], [2.838, 5.842, 6.471], [2.962, 2.719, 9.343], [7.684, 7.704, 12.264], [6.145, 7.992, 11.948], [6.639, 9.308, 8.064], [1.596, 1.596, 6.125], [1.363, 5.878, 14.908], [2.412, 4.269, 6.185], [3.83, 8.95, 11.77], [6.906, 2.455, 11.254], [9.667, 7.594, 5.822], [8.064, 9.692, 5.306], [3.359, 5.698, 9.586], [0.899, 9.18, 9.066], [7.376, 5.182, 8.316], [8.486, 5.999, 9.181], [0.345, 4.943, 15.782], [3.787, 4.153, 9.457], [4.443, 6.53, 21.882], [4.113, 8.279, 23.693], [2.965, 10.03, 23.267], [6.922, 4.78, 23.647], [8.202, 1.39, 19.833], [9.366, 8.283, 23.69], [6.965, 10.033, 21.688], [3.328, 2.966, 18.175], [0.301, 1.28, 22.161], [8.224, 8.306, 19.772], [5.558, 4.779, 22.169], [8.634, 6.185, 18.56], [2.968, 3.03, 23.265], [1.67, 4.785, 23.643], [5.156, 4.06, 15.764], [6.971, 6.524, 21.686], [5.78, 6.8, 17.911], [7.277, 10.091, 19.571], [4.441, 3.03, 21.874], [4.439, 10.033, 21.883], [9.692, 6.534, 21.878], [1.668, 1.28, 23.633], [9.365, 4.785, 23.694], [1.832, 9.978, 19.487], [0.491, 8.308, 20.014], [8.221, 6.53, 23.27], [5.556, 1.282, 22.172], [9.363, 1.276, 23.689], [8.219, 3.031, 23.276], [5.757, 8.298, 20.059], [1.715, 3.034, 21.681], [1.806, 2.885, 19.455], [4.29, 5.669, 16.9], [6.971, 3.031, 21.689], [6.102, 2.506, 17.739], [9.691, 3.034, 21.885], [0.495, 1.207, 19.768], [9.444, 1.637, 18.237], [9.685, 10.03, 21.872], [6.924, 8.28, 23.639], [9.885, 4.85, 17.596], [1.715, 10.027, 21.68], [1.72, 6.53, 21.681], [6.928, 3.009, 19.567], [6.979, 6.616, 19.575], [4.11, 1.285, 23.693], [4.602, 8.524, 18.365], [2.967, 6.529, 23.268], [5.677, 1.346, 20.04], [4.418, 1.321, 18.408], [1.791, 6.543, 19.558], [3.618, 7.705, 16.768], [0.852, 4.73, 19.971], [3.004, 1.132, 19.872], [0.306, 4.784, 22.166], [3.278, 5.682, 18.604], [1.672, 8.282, 23.638], [8.096, 4.85, 16.135], [1.1, 7.444, 15.24], [8.219, 10.029, 23.269], [6.922, 1.284, 23.648], [9.611, 8.159, 18.286], [3.032, 8.302, 19.619], [4.112, 4.776, 23.688], [0.305, 8.284, 22.162], [5.554, 8.281, 22.169], [3.278, 10.159, 17.792], [8.598, 2.023, 16.441], [6.082, 4.804, 20.0], [0.536, 6.566, 17.976], [0.476, 3.047, 17.898], [0.824, 9.375, 17.677], [4.577, 5.147, 13.924], [5.572, 6.504, 15.254], [6.962, 2.224, 14.033], [2.932, 5.496, 15.345], [8.604, 7.938, 16.512], [9.268, 9.619, 15.107], [2.086, 8.847, 16.223], [5.844, 10.096, 18.112], [9.103, 1.484, 12.614], [8.869, 10.146, 18.195], [10.481, 0.752, 14.254], [5.327, 0.746, 10.098], [8.608, 3.56, 18.658], [0.004, 2.897, 14.942], [2.38, 10.213, 14.893], [1.062, 5.488, 13.36], [7.507, 6.681, 15.482], [6.964, 3.066, 15.894]]}, "structure_after_r2SCAN": {"cell_angstrom": [10.5, 10.5, 29.0], "elements": "O Si Si O O Si Si O O Si O O O O O O Si Si O O O O O Si O O O O O Si O O Si Si Si O O O O O Si O Si O O Si O Si O O O O O O Si Si Si O Si O Si O O O O O Si Si Si O O O O O Hf O O O O O Hf O Hf O Hf O O O O Hf O O O O O Hf O Hf Hf O Hf O O Hf Hf O O O O Hf O O Hf O O Hf Hf O Hf Hf O Hf Hf O O O Hf O O O O Hf O Hf O O Hf Hf O O O O O O Sn O O O O Ag Sn O Ag O O Ag O Ag O O Sn Sn", "tags": "100010010110110111110011000011111010011100101100100110011100101100100111222212212121221211222221122221211212112212211212111111212112211222111111111111111111111111", "positions_angstrom": [[3.884, 1.55, 8.699], [0.858, 0.258, 6.693], [0.683, 7.931, 6.345], [0.767, 7.976, 7.975], [6.122, 4.255, 12.882], [5.648, 7.048, 6.6], [1.409, 3.101, 6.758], [4.039, 6.634, 12.828], [6.904, 7.275, 5.547], [1.504, 0.416, 13.674], [7.953, 7.608, 13.808], [8.52, 2.298, 8.221], [2.219, 1.84, 13.471], [4.68, 1.947, 12.448], [2.857, 6.079, 8.065], [1.502, 10.22, 12.225], [1.176, 6.16, 11.794], [3.149, 2.525, 12.298], [8.454, 9.009, 11.712], [2.039, 8.783, 10.07], [10.346, 3.455, 6.5], [1.143, 9.414, 5.811], [3.205, 4.047, 12.747], [8.538, 9.913, 10.313], [4.306, 6.373, 5.944], [8.108, 4.556, 6.999], [7.948, 8.412, 7.632], [8.141, 2.042, 5.747], [8.646, 1.03, 10.395], [7.938, 2.739, 9.794], [7.948, 6.154, 11.702], [2.217, 5.679, 10.698], [4.622, 7.486, 11.61], [8.178, 8.204, 6.011], [6.151, 2.668, 12.513], [1.36, 10.481, 8.216], [1.685, 6.778, 5.817], [2.489, 2.326, 10.85], [7.021, 9.525, 9.661], [1.458, 7.666, 12.319], [8.206, 0.493, 6.301], [6.148, 6.028, 7.748], [8.919, 5.422, 10.614], [6.993, 0.261, 7.396], [10.315, 6.084, 10.985], [2.214, 8.91, 11.64], [1.627, 2.932, 8.345], [8.802, 3.104, 6.824], [9.925, 9.366, 9.714], [5.395, 8.51, 7.329], [6.852, 3.969, 9.25], [8.99, 3.782, 10.629], [4.46, 6.721, 10.174], [9.749, 0.4, 6.815], [2.838, 5.842, 6.471], [2.973, 2.681, 9.285], [7.655, 7.663, 12.193], [6.126, 7.948, 11.87], [6.639, 9.308, 8.064], [1.596, 1.596, 6.125], [1.256, 5.738, 14.761], [2.412, 4.269, 6.185], [3.814, 8.9, 11.782], [6.844, 2.358, 11.106], [9.667, 7.594, 5.822], [8.064, 9.692, 5.306], [3.359, 5.651, 9.552], [0.899, 9.18, 9.066], [7.376, 5.182, 8.316], [8.466, 6.008, 9.178], [0.213, 4.81, 15.615], [3.799, 4.108, 9.458], [4.311, 6.385, 21.642], [3.981, 8.135, 23.453], [2.832, 9.885, 23.027], [6.79, 4.635, 23.407], [8.062, 1.237, 19.607], [9.234, 8.138, 23.45], [6.833, 9.889, 21.448], [3.238, 2.841, 17.933], [0.169, 1.135, 21.921], [8.087, 8.163, 19.553], [5.426, 4.634, 21.929], [8.551, 6.015, 18.426], [2.836, 2.885, 23.025], [1.538, 4.641, 23.403], [5.064, 3.899, 15.586], [6.838, 6.379, 21.446], [5.662, 6.637, 17.713], [7.149, 9.942, 19.325], [4.309, 2.885, 21.634], [4.307, 9.888, 21.643], [9.56, 6.389, 21.638], [1.536, 1.135, 23.393], [9.233, 4.641, 23.454], [1.713, 9.837, 19.251], [0.368, 8.177, 19.798], [8.089, 6.386, 23.03], [5.424, 1.138, 21.932], [9.231, 1.131, 23.449], [8.087, 2.886, 23.036], [5.628, 8.153, 19.835], [1.583, 2.889, 21.441], [1.7, 2.753, 19.206], [4.162, 5.463, 16.719], [6.839, 2.886, 21.449], [6.007, 2.338, 17.509], [9.559, 2.889, 21.645], [0.379, 1.069, 19.571], [9.331, 1.48, 18.026], [9.553, 9.886, 21.632], [6.792, 8.135, 23.399], [9.774, 4.698, 17.424], [1.583, 9.882, 21.44], [1.588, 6.385, 21.441], [6.808, 2.858, 19.329], [6.862, 6.465, 19.347], [3.978, 1.14, 23.453], [4.486, 8.362, 18.14], [2.835, 6.384, 23.028], [5.536, 1.206, 19.802], [4.301, 1.172, 18.149], [1.673, 6.409, 19.325], [3.479, 7.519, 16.587], [0.708, 4.586, 19.728], [2.886, 0.999, 19.613], [0.174, 4.64, 21.926], [3.172, 5.519, 18.449], [1.54, 8.137, 23.398], [7.981, 4.699, 15.977], [0.965, 7.302, 15.093], [8.087, 9.885, 23.029], [6.789, 1.14, 23.408], [9.491, 8.022, 18.079], [2.908, 8.165, 19.401], [3.98, 4.631, 23.448], [0.173, 8.139, 21.922], [5.421, 8.137, 21.929], [3.161, 9.999, 17.574], [8.499, 1.9, 16.261], [5.96, 4.651, 19.772], [0.428, 6.435, 17.76], [0.381, 2.874, 17.671], [0.708, 9.242, 17.462], [4.535, 5.016, 13.753], [5.454, 6.356, 15.125], [6.951, 2.058, 13.86], [2.8, 5.326, 15.212], [8.447, 7.762, 16.39], [9.252, 9.35, 14.699], [1.986, 8.694, 16.024], [5.725, 9.933, 17.871], [9.151, 1.462, 12.544], [8.753, 9.999, 17.994], [10.488, 0.625, 14.219], [5.328, 0.589, 9.774], [8.511, 3.4, 18.482], [-0.09, 2.791, 14.758], [2.389, 10.058, 14.738], [0.976, 5.37, 13.216], [7.378, 6.523, 15.341], [6.878, 2.919, 15.676]]}, "run_times": ["melt and quench of 2 cells with the learned potential PET-MAD, 64 runs (162 atoms): 2,588 to 4,811 s each on 4 vCPUs (AMD EPYC, Intel Xeon).", "r²SCAN relaxation, 127 runs (162 atoms): 123 to 1,212 s each on 16 vCPUs (AMD EPYC, Intel Xeon).", "HSE06 single point, 3 runs (162 atoms): 427 to 565 s each on 16 vCPUs (AMD EPYC)."]}